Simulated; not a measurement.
{"formula": "HgCd4S5", "space_group": "R3m", "property": "electric field gradients and quadrupole couplings", "method": {"name": "r²SCAN+rVV10", "program": "dft", "known_error": "These runs use's own PAW data, which differ from the ground state's."}, "notes": ["The gradients are for atoms at rest. Vzz is the tensor's principal value of largest size. A coupling is the size of eQVzz/h, for the isotope's tabulated quadrupole moment Q (Stone, IAEA, INDC(NDS)-0833, 2021). A site's number counts its element's sites in the structure's order.", "Spin–orbit coupling is left out, which can move the gradients at and beside Hg. In our tests it moved some heavy elements' by next to nothing, and Bi's in Bi₂Se₃ by over half.", "We haven't compared a gradient at Hg with measurement, so the known error doesn't cover it.", "The remaining notes are on the crystal's structure and ground state.", "Without spin–orbit coupling, a narrow gap in r²SCAN+rVV10 of a compound of Sb, Te, Hg or Tl can be too wide as well as too narrow."], "values": {"sites": {"Hg": {"Vzz_1e21_V_per_m2": -0.7, "asymmetry": 0.0, "Vzz_axis": "along c (towards a neighbouring S)", "isotope": "201Hg", "quadrupole_coupling_size_MHz": 6.55, "highest_NQR_line_MHz": 3.27}, "Cd1": {"Vzz_1e21_V_per_m2": 0.052, "asymmetry": 0.0}, "Cd2": {"Vzz_1e21_V_per_m2": 0.32, "asymmetry": 0.0}, "Cd3": {"Vzz_1e21_V_per_m2": 0.27, "asymmetry": 0.0}, "Cd4": {"Vzz_1e21_V_per_m2": 0.04, "asymmetry": 0.0}, "S1": {"Vzz_1e21_V_per_m2": 2.57, "asymmetry": 0.0, "isotope": "33S", "quadrupole_coupling_size_MHz": 4.32, "highest_NQR_line_MHz": 2.16}, "S2": {"Vzz_1e21_V_per_m2": -0.093, "asymmetry": 0.0, "isotope": "33S", "quadrupole_coupling_size_MHz": 0.157, "highest_NQR_line_MHz": 0.078}, "S3": {"Vzz_1e21_V_per_m2": -0.1, "asymmetry": 0.0, "isotope": "33S", "quadrupole_coupling_size_MHz": 0.168, "highest_NQR_line_MHz": 0.084}, "S4": {"Vzz_1e21_V_per_m2": -2.48, "asymmetry": 0.0, "isotope": "33S", "quadrupole_coupling_size_MHz": 4.17, "highest_NQR_line_MHz": 2.08}, "S5": {"Vzz_1e21_V_per_m2": -0.115, "asymmetry": 0.0, "isotope": "33S", "quadrupole_coupling_size_MHz": 0.193, "highest_NQR_line_MHz": 0.097}}}, "structure": {"cell": {"a": 4.145, "c": 50.699}, "sites": [["Hg", "3a", 0, 0, 0], ["Cd", "3a", 0, 0, 0.1997], ["Cd", "3a", 0, 0, 0.3999], ["Cd", "3a", 0, 0, 0.5994], ["Cd", "3a", 0, 0, 0.7998], ["S", "3a", 0, 0, 0.0503], ["S", "3a", 0, 0, 0.2497], ["S", "3a", 0, 0, 0.45], ["S", "3a", 0, 0, 0.6494], ["S", "3a", 0, 0, 0.8498]], "relaxed_in": "r²SCAN+rVV10", "starting_structure": "a calculated one from the Alexandria database"}, "ground_state": {"method": "r²SCAN+rVV10", "program": "dft", "energy_above_hull_meV_per_atom": 12, "magnetic_order": "none"}, "run_times": {"this_property": ["r²SCAN+rVV10 single point with electric field gradients (10 atoms, 196 k-points): 16 s on 4 vCPUs (Intel Xeon)."]}}